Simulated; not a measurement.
{"formula": "RbTl2VSe4", "space_group": "I-42m", "property": "relaxed structure and formation energy", "method": {"name": "r²SCAN+rVV10", "program": "our DFT code"}, "notes": ["A learned potential took the relaxation's first steps, and DFT finished it. No distortion of lower symmetry was looked for, except any that an order of spins or orbitals brings, so the crystal may be unstable against one.", "The values with spin–orbit coupling rest on a further run, with no atom moved. All the others leave it out. In our tests on six compounds, our DFT code and VASP differed by 0.01 eV per atom on average in the coupling's effect on the formation energy.", "The hull is built from a list of measured and predicted phases of these elements, in the same method. Most of those were relaxed by a learned potential and then loosely by DFT, which in a few left the potential's cell as it was.", "In our tests the cohesive energies of 22 transition metals missed by 0.4 eV per atom on average, and a compound carries its elements' errors in proportion.", "Without spin–orbit coupling, which lowers free atoms of Tl, Pb, Bi and Po, the cohesive energy is too high.", "The formation energy is relative to bcc Rb, hcp Tl, bcc V and trigonal Se.", "Our list of phases has no other structure of this formula, so none was compared.", "The gap in r²SCAN+rVV10 is typically 20 to 30% too narrow, by our tests."], "structure": {"cell": {"a": 7.707, "c": 8.123}, "sites": [["Rb", "2a", 0, 0, 0], ["Tl", "4c", 0, 0.5, 0], ["V", "2b", 0, 0, 0.5], ["Se", "8i", 0.1752, 0.1752, 0.3456]], "relaxed_in": "r²SCAN+rVV10", "before_relaxation": {"source": "a calculated one from the Open Quantum Materials Database", "space_group": "I-42m", "cell": {"a": 7.84, "c": 8.33}, "sites": [["Rb", "2a", 0, 0, 0], ["Tl", "4c", 0, 0.5, 0], ["V", "2b", 0, 0, 0.5], ["Se", "8i", 0.1726, 0.1726, 0.3488]]}}, "values": {"formation_energy_eV_per_atom": -0.84, "energy_above_hull_meV_per_atom": 6, "cohesive_energy_eV_per_atom": 3.5, "band_gap_eV": 1.74, "gap_is_direct": true, "least_direct_gap_eV": 1.74, "density_g_per_cm3": 5.93, "volume_Å3_per_atom": 30.15, "magnetic_order": "none", "formation_energy_with_spin_orbit_eV_per_atom": -0.808, "band_gap_with_spin_orbit_eV": 1.71, "least_direct_gap_with_spin_orbit_eV": 1.71, "dimensions_of_bonding": 3, "is_polar": false, "nearest_neighbours_Å": {"V–Se": 2.28, "Tl–Se": 3.11, "Rb–Se": 3.4}, "neighbours": {"Rb": "8 Se (4 at 3.40 and 4 at 3.76 Å) and 4 Tl at 3.85 Å [RbSe₈ triangular dodecahedron]", "Tl": "4 Se at 3.11 Å, 2 Rb at 3.85 Å and 2 V at 3.85 Å", "V": "4 Se at 2.28 Å [VSe₄ tetrahedron]", "Se": "1 V at 2.28 Å, 2 Tl at 3.11 Å and 2 Rb at 3.40 and 3.76 Å"}, "lowest_mixture_of_other_formulas": [{"formula": "Tl3VSe4", "space_group": "I-43m", "share_of_atoms": 0.667, "formation_energy_eV_per_atom": -0.632, "structure_is_from": "the Materials Project"}, {"formula": "Rb3VSe4", "space_group": "Pnma", "share_of_atoms": 0.333, "formation_energy_eV_per_atom": -1.274, "structure_is_from": "Alexandria"}], "energy_above_that_mixture_meV_per_atom": 6}, "notes_on_the_results": {"notes": ["Through its 4 Se, Tl shares edges with 2 V, and corners with 4 Tl (Tl–Se–Tl 122°). Through its 4 Se, V shares edges with 4 Tl. That count leaves out Rb.", "No moments survive from a start with parallel spins.", "The band gap is direct, at the zone-boundary point k = (0.5, 0.5, 0). Here k is in the reciprocal axes of the conventional cell."], "on_the_method": {"known_error": "On compounds with a large volume per atom in our tests, it missed measured formation enthalpies by 0.06 eV per atom and volumes by 1.7% on average. Its competing phases and elements may have used any of our builds. Put on one zero, their energies agreed within 0.13 meV per atom in nine of ten, but about one magnetic run in fifty ended in another state."}}, "run_times": {"relaxation_and_ground_state": ["The learned potential PET-OMat, first guess at the structure, which DFT may not use (8 atoms): 8 s on 4 vCPUs (Intel Xeon).", "Our DFT code, r²SCAN+rVV10 single point, 3 runs (8 atoms): from 8 s (3×3×3 k-mesh) to 16 s (192 k-points) on 4 vCPUs (Intel Xeon), summing to 39 s.", "Our DFT code, r²SCAN+rVV10 relaxation (8 atoms, 32 k-points, 5 steps): 18 s on 4 vCPUs (Intel Xeon).", "Our DFT code, r²SCAN+rVV10 single point with band energies, 2 runs (8 atoms, 45 k-points): 9 s (bands at 4 k-points) and 20 s (bands at 34 k-points) on 4 vCPUs (Intel Xeon).", "Our DFT code, r²SCAN+rVV10+SOC single point with band energies (8 atoms, 3×3×3 k-mesh, bands at 7 k-points): 28 s on 4 vCPUs (Intel Xeon).", "Together these used 8.1 vCPU-minutes."]}}